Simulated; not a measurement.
{"formula": "RuO2", "space_group": "Pa-3", "property": "relaxed structure and ground state", "method": {"name": "PBE0", "program": "dft", "in_general": "The crystal is relaxed with density functional theory in a plane-wave PAW code, using PBE0, a hybrid functional with a quarter of exact exchange, with spin. DFT starts from a learned potential's guess (PET-MAD or PET-OMat) where that lies near the starting structure, and from the starting structure too where the guess goes far. A few collinear magnetic orders are tried wherever a moment survives, and the relaxation keeps the starting symmetry unless such an order lowers it. All this is at 0 K, for perfectly ordered crystals, without zero-point energy, spin–orbit coupling, a Hubbard U or long-range dispersion forces. Here r²SCAN relaxes each crystal first and searches its magnetic orders. PBE0 then relaxes it again on a coarser k-mesh, and its energy is corrected to the usual mesh by the change that r²SCAN shows between the two. In HSE06, where we tested it, that leaves an error of about 2 meV per atom in an insulator, and up to 20 in a metal. Where both functionals give a crystal no moments and a gap of over 0.15 eV, and r²SCAN shows that the coarser mesh displaces its structure, that is corrected in the same way."}, "caution": "Some of these results are doubtful; see the notes after them.", "structure": {"cell": {"a": 4.849}, "sites": [["Ru", "4a", 0, 0, 0], ["O", "8c", 0.3487, 0.3487, 0.3487]], "relaxed_in": "PBE0", "starting_structure": "a calculated one from the Materials Project", "before_relaxation": {"space_group": "Pa-3", "cell": {"a": 4.842}, "sites": [["Ru", "4a", 0, 0, 0], ["O", "8c", 0.3509, 0.3509, 0.3509]]}}, "values": {"volume_Å3_per_atom": 9.5, "density_g_per_cm3": 7.75, "formation_energy_eV_per_atom": -0.986, "band_gap_eV": 1.69, "least_direct_gap_eV": 2.22, "magnetic_order": "antiferromagnetic", "net_spin_moment_μB_per_formula_unit": 0.0, "largest_atomic_spin_moment_μB": 1.09}, "notes_on_the_results": {"notes": ["Relaxed RuO₂: space group Pa-3, 12 atoms in the primitive cell, 9.50 Å³ per atom, 7.75 g/cm³", "Neighbours: Ru has 6 O at 1.98 Å [RuO₆ octahedron, angles 82 to 98°]. O has 3 Ru at 1.98 Å. The shortest Ru–Ru distance is 3.43 Å.", "Formation energy: −0.986 eV per atom, from hcp Ru (space group P6_3/mmc) and O₂ molecules.", "Magnetism: antiferromagnetic, with no net moment. Spins are opposed in 2/3 of the Ru–Ru pairs at 3.43 Å and in none at 4.85 Å. The spins form alternating (100) layers, 2.4 Å apart. The moments within atomic spheres, whose radii are about 0.4 of each atom's shortest bond and so grow with it, are Ru ±1.09 μB. This order is the lowest that a search in r²SCAN found from eight collinear starts. PBE0 didn't give both parallel and opposed spins in states that can be compared, so no energy between orders is given. In r²SCAN itself, the best order with opposed spins lies 5.9 meV per Ru below parallel spins.", "This order strains the crystal by up to 0.4% and shifts atoms by up to 0.02 Å, which is averaged out in the structure above. Before that averaging, Ru has 6 O (2 at 1.97, 2 at 1.98 and 2 at 2.00 Å).", "PBE0 began from r²SCAN's result, and ran on a coarser k-mesh. r²SCAN makes this crystal a metal, unlike PBE0, so it can't correct the energy for that mesh, which may leave it off by a few meV per atom.", "r²SCAN had relaxed the crystal to 9.49 Å³ per atom.", "Band gap (PBE0): 1.69 eV, indirect, from a point near k = (0.5, 0.25, 0) to Γ. The least direct gap is 2.22 eV, at a point near k = (0.38, 0.12, 0.12). Here k is in the reciprocal axes of the conventional cell. On this structure r²SCAN has no gap."]}, "run_times": {"this_calculation": ["r²SCAN single point, 10 runs (12 atoms): from 3 s (256 k-points, light settings) to 41 s (5×5×5 k-mesh, spin-polarised) on 4 vCPUs, summing to 3.4 min.", "r²SCAN single point, 10 runs (spin-polarised): from 14 s (12 atoms, 250 k-points, light settings) to 73 s (12 atoms, 700 k-points) on 16 vCPUs, summing to 7.2 min.", "r²SCAN relaxation, 2 runs (12 atoms, 432 k-points): 9 s (3 steps) and 2.6 min (spin-polarised, 5 steps) on 16 vCPUs (AMD EPYC).", "r²SCAN+U single point, 19 runs: from 4 s (12 atoms, 5×5×5 k-mesh, light settings) to 2.3 min (12 atoms, 5×5×5 k-mesh, spin-polarised) on 4 vCPUs, summing to 12 min.", "r²SCAN+U single point, 2 runs (spin-polarised): 23 s (12 atoms, 432 k-points) and 35 s (24 atoms, 54 k-points, light settings) on 16 vCPUs (AMD EPYC).", "r²SCAN+U search for the lowest filling of the orbitals, 2 runs (12 atoms, 3×3×3 k-mesh, spin-polarised, light settings): 10 s to 2.0 min each on 4 vCPUs (Intel Xeon).", "PBE0 single point, 11 runs (12 atoms): from 33 s (5×5×5 k-mesh) to 15 min (5×5×5 k-mesh, spin-polarised) on 16 vCPUs, summing to 61 min.", "PBEsol+U single point, 10 runs (12 atoms, 3×3×3 k-mesh, spin-polarised): 6 to 22 s each on 4 vCPUs, summing to 84 s.", "PBEsol+U search for the lowest filling of the orbitals, 2 runs (12 atoms, 3×3×3 k-mesh, spin-polarised, light settings): 19 to 32 s each on 4 vCPUs.", "PBE0 relaxation, 2 runs (12 atoms, 5×5×5 k-mesh, spin-polarised): 17 min (6 steps) and 20 min (5 steps) on 16 vCPUs (AMD EPYC).", "r²SCAN single point with band energies (12 atoms, 700 k-points, bands at 534 k-points, spin-polarised): 47 s on 16 vCPUs (AMD EPYC).", "PBE0 single point with band energies (12 atoms, 128 k-points, bands at 6 k-points, spin-polarised): 6.1 min on 16 vCPUs (AMD EPYC).", "Together these used 32 vCPU-hours."]}}